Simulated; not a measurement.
{"formula": "BaAg2SnSe2S2", "space_group": "C2", "property": "lattice thermal conductivity", "of": {"temperature_K": 300}, "method": {"name": "the phonons' Boltzmann equation with three-phonon, four-phonon and isotope scattering, and wave-like tunnelling between branches, on forces from r²SCAN+rVV10", "program": "The DFT code, phono3py 4.13 and FourPhonon 1.3, with our own scripts for the force constants", "known_error": "In our test of r²SCAN near 300 K on 7 crystals with such strongly damped phonons, it was typically a factor of 1.4 from the measured value, and mostly too low."}, "notes": ["Se and S are ordered here on sites with like surroundings, over which a real sample may mix them at random. The conductivity is the ordered model's. Scattering by disorder is left out, so the disordered alloy's may be several times lower, above all where it mixes unlike masses.", "The conductivity is a mean over directions, for the perfect lattice as it is at 0 K, whether or not that survives to this temperature.", "The force constants were fitted to the forces in 178 randomly displaced supercells, with Born charges found by perturbation theory with r²SCAN.", "The strongest bonds set the cubic forces' share, which says little of a loosely held atom.", "The carriers' medians are weighted by the heat that each mode carries, and that of the free path needn't be the product of the other two. These medians follow whichever modes still carry the heat, so more scattering can raise them.", "Branches are counted from the lowest at each wavevector.", "The phonons' mesh has 1,386 wavevectors, and a listed mode's share of the heat is that of all its equivalent wavevectors together. The modes nearest Γ also stand for the longer waves that the mesh misses, so their shares, and those of the lowest frequencies, depend on the mesh. The four-phonon rates are sampled at random, so the lifetime and share of a mode that is scattered mostly that way can be far off.", "Tunnelling between branches is in the conductivity, and is left out of the shares of the heat and of the medians.", "Wavevectors q are in the reciprocal axes of the conventional cell.", "The values leave out spin–orbit coupling.", "The remaining notes are on the crystal's structure and ground state.", "r²SCAN+rVV10 puts Cu's and Ag's filled d levels too high, so such a compound's gap is typically 0.6 to 1.1 eV too narrow, and can close."], "caution": "Some of these results are doubtful; see the notes after them.", "values": {"conductivity_W_per_m_K": 0.58, "conductivity_by_axis_W_per_m_K": {"a": 0.57, "b": 0.48, "c": 0.77}, "principal_conductivities_W_per_m_K": [0.48, 0.5, 0.77], "isotopically_pure_conductivity_W_per_m_K": 0.59, "conductivity_in_100_nm_grains_W_per_m_K": 0.5, "conductivity_by_axis_within_one_100_nm_grain_W_per_m_K": {"a": 0.48, "b": 0.43, "c": 0.65}, "frequency_below_which_heat_is_carried_in_100_nm_grains_cm-1": {"50%": 29, "90%": 115}, "percent_of_heat_by_the_lowest_three_branches_in_100_nm_grains": 68, "lattice_thermal_diffusivity_mm2_per_s": 0.39, "isochoric_heat_capacity_MJ_per_m3_K": 1.5, "heat_carriers": {"median_free_path_nm": 12, "median_speed_km_per_s": 1.5, "median_lifetime_ps": 7.1, "percent_of_heat_capacity_that_carries_half_the_heat": 0.67}, "frequency_below_which_heat_is_carried_cm-1": {"50%": 25, "90%": 101}, "percent_of_heat_by_frequency_cm-1": {"0 to 20": 36, "20 to 40": 36, "40 to 60": 8, "60 to 80": 5, "80 to 100": 5, "100 to 120": 3, "120 to 140": 1, "140 to 160": 2, "over 160": 5}, "percent_of_heat_by_branch": {"1": 25, "2": 27, "3": 22, "4": 2, "5": 3, "6": 1, "7 to 24": 20}, "modes_that_carry_the_most_heat": [{"branch": 3, "at": "q = (1/7, 0, −1/11)", "equivalent_wavevectors": 2, "frequency_cm-1": 19, "speed_km_per_s": 3.9, "lifetime_ps": 29, "percent_of_heat": 4.6}, {"branch": 3, "at": "q = (0, 0, 1/11)", "equivalent_wavevectors": 2, "frequency_cm-1": 20, "speed_km_per_s": 3.6, "lifetime_ps": 19, "percent_of_heat": 3.1}, {"branch": 2, "at": "q = (1/7, 0, 0)", "equivalent_wavevectors": 2, "frequency_cm-1": 9, "speed_km_per_s": 1.6, "lifetime_ps": 68, "percent_of_heat": 2.1}, {"branch": 3, "at": "q = (1/7, 0, 0)", "equivalent_wavevectors": 2, "frequency_cm-1": 17, "speed_km_per_s": 2.8, "lifetime_ps": 21, "percent_of_heat": 1.9}, {"branch": 3, "at": "q = (1/7, 1/9, −1/11)", "equivalent_wavevectors": 4, "frequency_cm-1": 25, "speed_km_per_s": 3.5, "lifetime_ps": 6.7, "percent_of_heat": 1.7}, {"branch": 1, "at": "q = (0, 1/9, 0)", "equivalent_wavevectors": 2, "frequency_cm-1": 8, "speed_km_per_s": 1.5, "lifetime_ps": 51, "percent_of_heat": 1.4}, {"branch": 2, "at": "q = (0, 1/9, 1/11)", "equivalent_wavevectors": 4, "frequency_cm-1": 13, "speed_km_per_s": 1.7, "lifetime_ps": 25, "percent_of_heat": 1.4}, {"branch": 1, "at": "q = (0, 0, 1/11)", "equivalent_wavevectors": 2, "frequency_cm-1": 10, "speed_km_per_s": 1.9, "lifetime_ps": 33, "percent_of_heat": 1.4}], "heat_capacity_weighted_anharmonic_linewidth_percent_of_frequency": 6.3, "that_linewidth_without_four_phonon_scattering_percent": 3.1, "cubic_forces_at_classical_thermal_displacements_percent_of_harmonic": 22, "four_phonon_percent_of_heat_carrying_phonons_scattering": 25, "tunnelling_percent_of_conductivity": 24}, "structure": {"cell": {"a": 10.749, "b": 7.295, "c": 7, "beta": 130.13}, "sites": [["Ag", "4c", 0.183, 0, 0.1677], ["Ba", "2a", 0, 0.4966, 0], ["Sn", "2b", 0, 0.0166, 0.5], ["Se", "4c", 0.1719, 0.8072, 0.465], ["S", "4c", 0.1713, 0.2009, 0.8723]], "relaxed_in": "r²SCAN+rVV10", "starting_structure": "a calculated one from the Open Quantum Materials Database"}, "ground_state": {"method": "r²SCAN+rVV10", "program": "dft", "energy_above_hull_meV_per_atom": 4, "magnetic_order": "none"}, "notes_on_the_results": {"notes": ["The direction of the lowest principal value lies along b.", "The conductivity would be 39% higher without four-phonon scattering, and unchanged in the relaxation-time approximation.", "Our own correction for the longest sound waves, which phono3py's mesh samples poorly, gives 10% of the conductivity.", "The grains' walls are taken to scatter every phonon. The conductivity in grains includes 0.14 W/(m K) of tunnelling, which was calculated again with the walls' scattering added to the modes' widths. The values by axis within one grain include tunnelling.", "Tunnelling isn't calculated again for the mean values without four-phonon scattering and with one isotope of each element, but is held at 0.14 W/(m K).", "By the fitted force constants, the lowest optical mode at Γ is 39 cm⁻¹, with 47% of its kinetic energy on Ag, 32% on Ba and 19% on Se; and the lowest mode of the waves that double the cell, at the zone-boundary point q = (1, 0, 0), is 33 cm⁻¹, with 97% of its kinetic energy on Ag. Under 40 cm⁻¹ the fit can be off by tens of cm⁻¹, and can hide a weak instability. A mode can be low because its atoms are heavy, so these shares needn't show which atom is held most loosely.", "At 300 K its phonons are strongly damped. Heat then also shifts their frequencies, which is left out, and can change the value by a third or more.", "A separate calculation of its harmonic spectrum, by frozen waves, found no imaginary mode at its own wavevectors."]}, "run_times": {"this_property": ["Drawing of randomly displaced supercells: 1 s on 4 vCPUs (AMD EPYC).", "r²SCAN+rVV10 single point, 136 runs: from 5 s (32 atoms, 2×2×2 k-mesh) to 30 s (40 atoms, 24 k-points) on 16 vCPUs, summing to 28 min.", "r²SCAN+rVV10 single point, 46 runs (24 atoms): from 17 s (9 k-points) to 28 s (12 k-points) on 4 vCPUs (AMD EPYC), summing to 17 min.", "r²SCAN DFPT permittivity and Born charges with their ground state (8 atoms, 108 k-points, further k-points of its own for the field's response): 39 s on 16 vCPUs (AMD EPYC).", "phono3py and FourPhonon, phonon Boltzmann transport with three-phonon scattering and randomly sampled four-phonon processes, after a fit of force constants to given forces (8 atoms, 1,386 three-phonon q-points): 5.4 min on 16 vCPUs (AMD EPYC).", "Together these used 10 vCPU-hours."]}}